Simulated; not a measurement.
{"guest": "P", "face": "PtSi(011)", "about": "P in place of Pt, from the face inwards. That bears on whether it gathers at the face of a growing film of PtSi, or is buried in it. The face was cut from the crystal with a = 5.66, b = 3.63, c = 5.97 Å, with Si outermost.", "method": "Plane-wave PAW DFT in VASP 6.6.1, with its usual datasets at 450 eV. rev-vdW-DF2 made the structures, from the proposals of the learned potential PET-MAD. RPBE, BEEF-vdW and r²SCAN+rVV10 are single points on those, with all lengths scaled to each one's own lattice. The face is an ideal one, in a small cell with no other defect, and energies are electronic unless they say otherwise. The slab is Pt32Si32, 11.3 Å thick with its lowest 20 atoms held, in a cell of 0.79 nm² by 24.9 Å. Its k-mesh is 3×3 for structures and 4×4 shifted for energies, which are extrapolated from a Gaussian smearing of 0.2 eV, and have a dipole correction. The slab's runs have no spin, and each state was tested for a magnet from one start in rev-vdW-DF2. As the clean slab relaxed, an atom moved by 0.34 Å from the ideal cut. Against rev-vdW-DF2's, lengths are +0.7% in RPBE, +0.5% in BEEF-vdW, -0.5% in r²SCAN+rVV10. The guest is counted from PH3 less 3/2 H2, in the gas, and the atom that it replaces from solid Pt, which needn't be in equilibrium with this compound.", "search": "One Pt atom was replaced in each of 2 of its planes. At each site, PET-MAD relaxed 32 starts up to 1.5 Å off the site, and DFT the lowest one or two that stayed within 2.4 Å of it and left the other atoms on theirs. Any structure in which whole planes of the film had slid was set aside, even if lower, since these values are for the unfaulted film. The guest may be lower between the atoms, on top of the face, or where a neighbour has filled the site, none of which is sought here, and nor is any barrier.", "known_errors": ["Our check against measurements, mostly quoted ones, had only lone atoms in pure metals, with no halogen and only two on a lattice site. It added the interstitials' zero-point energies. For the deepest H's energy against the enthalpy of solution in the bulk, in 14 cases (H), rev-vdW-DF2 was off by a mean 0.11 eV (24% of their mean size), and by 21% in the changes between them, which met our mark. The first figure is 42% in RPBE, 52% in BEEF-vdW and 23% in r²SCAN+rVV10. For the face's state against the deepest, beside the enthalpy of segregation, in 15 cases (C, S, Si and H), rev-vdW-DF2 was off by a mean 0.29 eV (23% of their mean size), and by 56% in the changes between them, which missed our mark. The first figure is 25% in RPBE, 25% in BEEF-vdW and 30% in r²SCAN+rVV10. Those on a lattice site were off by 0.70 eV (50%) and 0.75 eV (79%), against measurements that we had marked beforehand as weak.", "In random samples, the differences between a case's states and tops moved by a mean 0.01 eV (1% of their mean size) and at most 0.10 eV, in 174 cases, with two more k-points each way in rev-vdW-DF2. Lone atoms' formation energies then moved by a mean 0.01 eV (1% of their mean size) and at most 0.14 eV, in 171 cases. The Bader charges' grid wasn't tested.", "Our DFT code, a second code with its own datasets, differed on the energies between states and tops by a mean 0.02 eV (1% of their mean size) and at most 0.14 eV, in 122 cases, and in r²SCAN+rVV10 by a mean 0.02 eV (1% of their mean size) and at most 0.15 eV, in 122 cases. It didn't repeat the formation energies.", "On lattice sites, a larger slab moved those differences in rev-vdW-DF2 by a mean 0.11 eV (13% of their mean size) and at most 0.53 eV, in 18 cases, and the formation energies by a mean 0.09 eV (5% of their mean size) and at most 0.59 eV, in 20 cases.", "Between the atoms, a larger slab moved those differences in rev-vdW-DF2 by a mean 0.08 eV (4% of their mean size) and at most 0.37 eV, in 9 cases, and the formation energies by a mean 0.05 eV (4% of their mean size) and at most 0.20 eV, in 9 cases.", "With three times the starts, on the same potential, 1 of 119 states and 1 of 15 tops were new or over 0.05 eV lower."], "sites": [{"site_under_the_outermost_atoms_Å": 1.0, "the_guest_lies": "beside or over the vacancy, rather than in it", "formation_energy_eV": {"rev-vdW-DF2": 1.1, "RPBE": 1.58, "BEEF-vdW": 1.24, "r²SCAN+rVV10": 1.37, "range": "0.48 eV, 36% of their mean size", "signs": "agree"}, "energy_over_that_at_4.0_Å_eV": {"rev-vdW-DF2": -1.16, "RPBE": -1.12, "BEEF-vdW": -1.12, "r²SCAN+rVV10": -1.35, "range": "0.23 eV, 19% of their mean size", "signs": "agree"}, "in_rev-vdW-DF2": {"move_off_the_site_Å": 1.85, "height_over_the_clean_face's_outermost_atoms_Å": 0.6, "nearest_neighbours_Å": {"Si": [2.3, 2.31], "Pt": [2.45]}, "bader_charge_e": -0.65, "largest_move_of_a_film_atom_Å": 1.18, "it_and_its_neighbours_Å": "P 0.00 0.00 0.60; Si 0.07 -2.12 -0.28; Si -2.10 -0.33 -0.29; Pt 1.11 1.53 -0.96"}}, {"site_under_the_outermost_atoms_Å": 4.0, "the_guest_lies": "in the site", "formation_energy_eV": {"rev-vdW-DF2": 2.26, "RPBE": 2.71, "BEEF-vdW": 2.37, "r²SCAN+rVV10": 2.72, "range": "0.46 eV, 18% of their mean size", "signs": "agree"}, "in_rev-vdW-DF2": {"move_off_the_site_Å": 0.58, "height_over_the_clean_face's_outermost_atoms_Å": -4.01, "nearest_neighbours_Å": {"Si": [2.25, 2.28, 2.3, 2.55], "Pt": [2.5]}, "bader_charge_e": -1.08, "largest_move_of_a_film_atom_Å": 0.33, "it_and_its_neighbours_Å": "P 0.00 0.00 -4.01; Si 1.84 -0.67 -2.92; Si 0.25 0.56 -6.21; Si -0.79 1.90 -2.97; Pt 1.69 1.84 -4.12; Si 0.36 -2.30 -5.06"}}], "run_times": ["rev-vdW-DF2 single points on a crystal at several volumes in VASP, 2 runs (1 to 8 atoms): 353 to 790 s each on 16 vCPUs (AMD EPYC, Intel Xeon).", "RPBE single points on a crystal at several volumes in VASP, 2 runs (1 to 8 atoms): 21 to 208 s each on 16 vCPUs (AMD EPYC).", "BEEF-vdW single points on a crystal at several volumes in VASP, 2 runs (1 to 8 atoms): 467 to 862 s each on 16 vCPUs (AMD EPYC).", "r²SCAN+rVV10 single points on a crystal at several volumes in VASP, 2 runs (1 to 8 atoms): 132 to 845 s each on 16 vCPUs (AMD EPYC).", "a search with the learned potential PET-MAD, 3 runs (64 atoms): 70 to 118 s each on 16 vCPUs (AMD EPYC).", "rev-vdW-DF2 relaxation of a slab in VASP, with the learned potential PET-MAD choosing the steps, 6 runs (64 atoms): 483 to 962 s each on 16 vCPUs (AMD EPYC, Intel Xeon).", "rev-vdW-DF2 single point on a slab in VASP, with Bader's charges by critic2, 4 runs (64 atoms): 338 to 475 s each on 16 vCPUs (AMD EPYC, Intel Xeon).", "RPBE, BEEF-vdW and r²SCAN+rVV10 single points on a slab in VASP, 3 runs (64 atoms): 1,931 to 2,796 s each on 16 vCPUs (Intel Xeon).", "rev-vdW-DF2 test for spin in VASP, 3 runs (64 atoms): 1,245 to 5,271 s each on 16 vCPUs (AMD EPYC).", "rev-vdW-DF2 relaxation of a molecule, and its single points in four functionals, in VASP, 2 runs (2 to 4 atoms): 132 to 197 s each on 16 vCPUs (AMD EPYC)."]}